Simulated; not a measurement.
{"material": "amorphous Ti₇₉La₁₃Nb₈ oxide", "nominal_atomic_percent": {"La": 4.37, "Nb": 2.69, "O": 66.39, "Ti": 26.55}, "how_its_cells_were_made": "The learned potential PET-MAD-S 1.6 cooled 6 melts of about 100 atoms (starting temperature 2800 to 3300 K) at 61 to 73 K/ps, with its pressure corrected to DFT's, to 45% of their starting temperature, and then to 300 K in a few ps. VASP, in r²SCAN+rVV10 without spin, then relaxed each glass's atoms and volume at 0 K. Springs kept the hot anions from pairing. So fast a quench leaves more disorder than a real glass has, and the composition may really crystallise or unmix.", "cell": "Number 1 of 6. One cell's values scatter about the glass's.", "atoms_in_the_cell": {"La": 5, "Nb": 3, "O": 69, "Ti": 27}, "structure": {"method": "A learned potential's quench, last relaxed in r²SCAN+rVV10 by our DFT code.", "cubic_cell_side_angstrom": 10.663, "positions_angstrom": {"La": [[2.77, 7.91, 0.84], [9.27, 1.15, 7.94], [2.97, 7.12, 6.44], [4.34, 0.56, 4.55], [5.83, 7.89, 3.12]], "Nb": [[9.49, 2.51, 3.69], [1.21, 9.74, 5.17], [9.59, 9.06, 2.39]], "O": [[9.6, 10.41, 0.94], [9.19, 4.01, 8.89], [4.84, 6.22, 4.81], [5.29, 7.31, 7.24], [4.49, 3.44, 4.7], [2.23, 0.08, 6.85], [5.69, 5.87, 9.39], [4.1, 5.01, 7.13], [9.51, 9.67, 9.08], [2.99, 2.6, 6.47], [0.27, 8.31, 0.71], [6.3, 9.85, 4.55], [8.59, 2.62, 1.83], [6.47, 1.73, 3.89], [3.04, 1.31, 9.18], [0.73, 9.78, 3.24], [3.8, 6.53, 2.48], [7.84, 8.89, 2.23], [0.03, 0.39, 6.04], [2.67, 3.89, 2.67], [8.14, 4.03, 3.86], [6.95, 4.0, 10.59], [9.16, 7.64, 7.26], [7.1, 5.99, 2.2], [0.11, 3.35, 0.04], [2.13, 4.21, 9.01], [5.04, 2.0, 0.35], [2.1, 5.64, 4.57], [8.62, 7.26, 10.3], [6.49, 4.15, 5.92], [4.19, 9.5, 10.2], [6.48, 0.12, 1.24], [1.18, 5.49, 6.82], [9.1, 9.2, 4.51], [2.03, 0.93, 4.38], [0.43, 2.99, 4.99], [4.26, 9.49, 2.22], [8.2, 1.73, 10.26], [0.59, 8.11, 5.75], [7.72, 10.43, 6.69], [5.33, 1.33, 6.59], [7.43, 5.79, 7.6], [5.34, 4.11, 2.43], [5.4, 7.34, 0.54], [10.47, 4.32, 3.07], [1.8, 10.39, 0.91], [6.69, 8.78, 8.78], [8.69, 1.88, 5.29], [0.43, 1.96, 2.47], [7.39, 7.12, 5.12], [0.38, 1.0, 9.62], [9.74, 7.14, 2.43], [0.65, 2.62, 7.75], [9.78, 6.1, 4.64], [8.85, 0.59, 3.17], [9.73, 4.43, 6.57], [9.21, 5.11, 1.02], [2.32, 2.75, 0.62], [1.23, 5.73, 1.09], [7.33, 2.63, 7.95], [4.19, 4.65, 0.27], [4.41, 9.52, 7.62], [4.9, 3.31, 8.63], [3.64, 1.28, 2.27], [2.99, 9.09, 5.0], [3.41, 6.89, 9.12], [1.68, 9.16, 9.15], [0.17, 6.12, 9.31], [6.1, 0.64, 9.1]], "Ti": [[6.26, 3.46, 4.01], [6.26, 2.47, 9.53], [10.24, 6.58, 0.3], [1.71, 0.73, 2.46], [8.14, 0.86, 1.29], [1.39, 1.82, 6.19], [9.19, 7.63, 5.52], [1.07, 4.02, 1.61], [2.98, 10.3, 8.5], [0.43, 4.9, 5.17], [0.4, 9.95, 10.23], [3.87, 5.01, 9.02], [8.8, 5.56, 2.82], [6.0, 10.51, 7.55], [5.87, 5.47, 0.64], [7.83, 0.08, 4.81], [1.64, 2.39, 9.59], [4.69, 0.04, 0.91], [4.67, 3.23, 6.65], [8.89, 3.51, 0.02], [5.21, 7.69, 9.27], [6.18, 6.18, 6.21], [8.44, 8.23, 8.83], [4.0, 3.05, 1.46], [0.32, 4.66, 8.21], [3.64, 5.2, 3.67], [8.05, 4.2, 7.24]]}}, "density": {"method": "The volume that VASP's r²SCAN+rVV10 gave after the learned potential's quench.", "known_error": "It was 4% from the measured density (root mean square) in 45 oxide glasses and dense films.", "g_per_cm3": 4.62}, "thermal_conductivity": {"method": "Calculated by the harmonic theory of Allen and Feldman, in r²SCAN+rVV10 without spin, by our plane-wave PAW DFT code. That relaxed the cell's atoms again at its volume, to 0.003 eV/Å, and found its force constants by perturbation theory, at 500 eV and Γ. They were interpolated to 4×4×4 wavevectors, with the long-ranged forces of the Born charges. A mode's diffusivity sums its couplings to the others by the heat flux, and we gave that sum's delta function a Gaussian's standard deviation of 1.1 meV, which is four spacings of the lower half of the modes. The modes have Bose–Einstein statistics, and the structure is frozen at every temperature. Anharmonicity, the long free paths of sound waves, any electrons' heat and a film's interfaces are left out.", "known_error": "It usually reads low, and it failed its check on films. For about 55 bulk oxide glasses at room temperature, it gave a median 0.8 of the measured value, and 0.65 to 1.1 for eight in ten. About a quarter of those were measured as diffusivities, which we multiplied by our own heat capacities. For 19 oxide and nitride films the median was 0.8 too, but that range was 0.5 to 1.6, and it predicted the changes between one laboratory's films no better than assuming none. In–Zn and In–Ga–Zn oxides read 0.45 to 0.75, and no oxide of Hf or Zr could be checked. Other temperatures are nearly unchecked, and the cold values can be much lower still, as Si₃N₄'s was at 100 K.", "at_300_k_w_per_m_k": 1.13, "along_x_y_and_z_at_300_k_w_per_m_k": [1.19, 1.09, 1.1], "by_temperature_w_per_m_k": {"100 K": 0.501, "150 K": 0.739, "200 K": 0.912, "250 K": 1.04, "300 K": 1.13, "400 K": 1.24, "500 K": 1.3, "600 K": 1.34}}, "dielectric_response": {"method": "Perturbation theory in r²SCAN+rVV10 by our DFT code, on a shifted 2×2×2 mesh, with the ions' part from the harmonic modes at Γ. One soft mode can dominate that part in a cell.", "known_error": "These weren't themselves checked against measurements. In 356 oxide cells both constants were a median 2% above those of a method in VASP, whose static constant erred by about 25% against measured oxides. That one was 1.6 to 1.8 times too high for five of nine films with much La or Zr, and only 0.4 to 0.6 of the four highest measured constants, those of Nb₂O₅, SrTa₂O₆, LaLuO₃ and a bismuth borate.", "electronic_dielectric_constant": 5.5, "static_dielectric_constant": 33.8, "mean_born_charges_e": {"La": 4.58, "Nb": 5.99, "O": -2.67, "Ti": 5.31}}, "run_times": ["r²SCAN+rVV10 relaxation, perturbation theory with a field and Allen–Feldman sums in our DFT code (104 atoms): 617 s on 16 vCPUs (AMD EPYC)."]}